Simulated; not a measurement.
{"material": "BeCu on Ga₂AsP(110)", "family": "metallic compounds on III–V and II–VI semiconductors", "design": {"semiconductor": "Ga2AsP", "face": "(110)", "contact": "BeCu"}, "name": "BeCu on Ga₂AsP(110)", "semiconductor": "Ga2AsP", "semiconductor_face": "(110)", "contact": "BeCu", "contact_structure": "relaxed from COD 9008807", "contact_space_group": "Pm-3m", "spin": "none, so any magnetic order is left out", "terminating_element": null, "segregated_element": null, "method": "Periodic cells of alternating semiconductor and contact, each with two interfaces and its own orientation of the contact, which takes the strain. The learned potential PET-MAD chose each cell's endings and arrangement. Our DFT code then relaxed all but the semiconductor's middle in r²SCAN (PAW, 480 eV). A barrier joins r²SCAN's Fermi level to the bulk's HSE06 band edges through the electrostatic potential in that middle, with spin–orbit coupling in the valence edge. It and the interface energy are means of the cell's two interfaces. The interface energy is against the bulk semiconductor and the strained contact, whose strain energy is the learned potential's, at the chemical potentials given, which are in the middle of any range that is left free, and against the pure element for any added atoms. That with no reservoir has each cell at the potentials that favour it least, of those that the two crystals allow with the difference between the two mixed elements held as given. A relaxation has settled once its forces are under 0.12 eV/Å and the next step promises under 0.03 eV, or once they are under 0.35 eV/Å and two steps have gained under 0.03 eV.", "check_against_measurements": {"summary": "This method failed its comparison with measurements on such contacts. Against 47 published barriers of cleanly laid contacts on III–V crystals, nearly all pure metals and two on an antimony-covered face, it was 0.30 eV off (root mean square), and 0.19 eV too low on average. The difference between two contacts on one crystal was 0.22 eV off, which is worse than the 0.17 eV of predicting none, though the difference between two semiconductors under one metal did beat that. These compounds, the ordered alloys and interface energies are unchecked. So these values are this method's, and aren't known to be a real contact's.", "properties": {}}, "notes": ["arsenic's chemical potential is against its layers as r²SCAN relaxed them, which lie much further apart than in grey arsenic", "every interface is clean and at 0 K; the search lets the outer 3 to 4 Å of each crystal mix, which for a reactive metal can take up most or all of the contact, as that may be only 11 Å thick", "the search is short and can miss the lowest arrangement, and the barriers have no image lowering or band bending", "the k-mesh is shifted to leave out the zone's centre, so states at a band's very edge aren't sampled; a negative barrier means that the Fermi level lies in the band, and its size is rough", "VASP supplied the band edges' small steps from the k-mesh to the true extrema, and the spin–orbit shift", "the two mixed elements' chemical potentials differ as the energies of formation of GaAs and GaP do, or as nearly as the contact allows", "Ga₂AsP is an ordered crystal, which stands for the alloy with equal parts"], "electron_barrier_eV": 0.99, "hole_barrier_eV": 0.81, "hse06_band_gap_eV": 1.81, "interface_energy_J_per_m2": 1.38, "interface_energy_with_no_reservoir_J_per_m2": 1.47, "values_are": "means over the cells", "cells_without_a_result": 0, "barrier_standard_error_eV": 0.07, "barrier_standard_error_is": "from the 0.14 eV by which such a contact's cells usually scatter", "chemical_potentials_against_the_elements_eV": {"Ga": -0.44, "As": -0.44, "P": -0.59, "Be": -0.11, "Cu": -0.11}, "cells": [{"contact_face": "(100)", "contact_strains_percent": [4.0, -2.0], "area_angstrom2": 43.7, "formula": "As14Be31Cu37Ga26P12", "electron_barrier_eV": 1.06, "hole_barrier_eV": 0.74, "interface_energy_J_per_m2": 1.5, "rough_electron_barriers_at_the_semiconductors_upper_and_lower_faces_from_the_field_in_its_middle_eV": [1.29, 0.83], "k_mesh": [6, 4, 1], "largest_force_eV_per_angstrom": 0.055, "relaxation_settled": true, "thickest_mixed_layer_angstrom": 0.0, "contact_atoms": 68, "contact_atoms_over_3.6_angstrom_from_the_semiconductors": 53, "structure_from_the_learned_potential": {"lattice_angstrom": [[0.0, 5.561, 0.0], [-7.861, 0.0, 0.0], [3.744, 1.864, 41.202]], "species": ["Cu", "Cu", "Cu", "Cu", "Cu", "Cu", "Be", "Be", "Be", "Be", "Be", "Be", "Cu", "Cu", "Cu", "Cu", "Cu", "Cu", "As", "Ga", "Ga", "As", "Ga", "P", "P", "Ga", "Ga", "Ga", "As", "As", "Ga", "P", "Ga", "P", "As", "Ga", "As", "Ga", "Ga", "P", "Ga", "P", "As", "Ga", "As", "Ga", "Ga", "P", "Ga", "P", "As", "Ga", "As", "Ga", "Ga", "P", "Ga", "P", "As", "As", "Ga", "Ga", "Ga", "Ga", "P", "P", "As", "As", "Ga", "Ga", "Cu", "Be", "Cu", "Cu", "Cu", "Cu", "Cu", "Cu", "Be", "Be", "Be", "Be", "Be", "Be", "Cu", "Cu", "Cu", "Cu", "Cu", "Cu", "Be", "Be", "Be", "Be", "Be", "Be", "Cu", "Cu", "Cu", "Cu", "Cu", "Cu", "Be", "Be", "Be", "Be", "Be", "Be", "Cu", "Cu", "Cu", "Cu", "Cu", "Cu", "Be", "Be", "Be", "Be", "Be", "Be"], "cartesian_positions_angstrom": [[-6.523, 5.486, -16.522], [-1.299, 5.485, -16.522], [-6.523, 2.716, -16.519], [-1.299, 2.718, -16.519], [-3.912, 5.481, -16.493], [-3.911, 2.723, -16.483], [-7.843, 1.288, -15.283], [-7.841, 4.12, -15.25], [-5.233, 4.11, -15.206], [-2.592, 4.11, -15.206], [-5.205, 1.298, -15.183], [-2.619, 1.298, -15.185], [-6.544, 2.628, -13.96], [-1.283, 2.629, -13.959], [-1.262, 5.551, -13.848], [-6.564, 5.552, -13.845], [-3.913, 5.478, -13.855], [-3.912, 2.66, -13.782], [-7.847, 4.186, -12.093], [-2.095, 2.729, -11.728], [-5.743, 2.732, -11.726], [-3.918, 4.356, -11.765], [0.007, 5.562, -9.94], [-5.91, 1.39, -9.816], [-1.934, 1.39, -9.815], [-3.923, 5.659, -9.727], [-5.911, 2.736, -7.841], [-1.937, 2.737, -7.84], [-7.854, 4.187, -7.912], [-3.924, 4.149, -7.839], [-3.928, 0.046, -5.882], [-5.897, 1.384, -5.895], [0.003, 0.04, -5.904], [-1.96, 1.383, -5.895], [-3.93, 4.171, -3.931], [-5.896, 2.732, -3.931], [0.0, 4.171, -3.931], [-1.965, 2.732, -3.931], [-3.93, 0.049, -1.965], [-5.896, 1.39, -1.965], [0.0, 0.049, -1.965], [-1.965, 1.39, -1.965], [-3.93, 4.171, 0.0], [-5.896, 2.732, 0.0], [0.0, 4.171, 0.0], [-1.965, 2.732, 0.0], [-3.93, 0.049, 1.965], [-5.896, 1.39, 1.965], [0.0, 0.049, 1.965], [-1.965, 1.39, 1.965], [-3.93, 4.171, 3.931], [-5.896, 2.732, 3.931], [0.0, 4.171, 3.931], [-1.965, 2.732, 3.931], [-3.927, 0.041, 5.9], [-5.897, 1.382, 5.885], [-0.004, 0.044, 5.897], [-1.966, 1.39, 5.899], [-3.926, 4.16, 7.867], [-7.862, 4.176, 7.872], [-5.9, 2.74, 7.835], [-1.957, 2.738, 7.866], [-3.92, 5.633, 9.806], [-0.027, 5.618, 9.844], [-5.894, 1.379, 9.797], [-1.974, 1.415, 9.852], [-0.027, 4.096, 11.801], [-3.926, 4.202, 11.83], [-5.89, 2.642, 11.822], [-1.987, 2.516, 11.994], [-6.614, 0.406, 12.694], [-4.174, 0.501, 13.026], [-2.784, 4.554, 14.135], [-0.219, 1.854, 14.153], [-0.19, 4.591, 14.174], [-5.439, 1.875, 14.173], [-2.728, 1.785, 14.165], [-5.378, 4.45, 14.196], [-4.091, 0.46, 15.427], [-6.706, 0.414, 15.426], [-1.49, 0.392, 15.487], [-1.483, 3.203, 15.534], [-4.076, 3.125, 15.538], [-6.74, 3.178, 15.544], [-0.156, 4.606, 16.77], [-5.388, 4.6, 16.79], [-2.815, 4.59, 16.794], [-5.425, 1.767, 16.804], [-0.17, 1.774, 16.807], [-2.766, 1.778, 16.81], [-1.472, 3.208, 18.092], [-6.716, 3.198, 18.092], [-4.102, 3.177, 18.1], [-1.476, 0.384, 18.123], [-6.718, 0.392, 18.125], [-4.096, 0.41, 18.121], [-0.168, 1.801, 19.431], [-5.412, 1.798, 19.425], [-2.779, 1.801, 19.423], [-0.165, 4.57, 19.427], [-5.401, 4.573, 19.439], [-2.793, 4.571, 19.441], [-1.474, 3.188, 20.741], [-6.718, 3.186, 20.74], [-4.097, 3.178, 20.745], [-1.474, 0.402, 20.741], [-6.719, 0.403, 20.743], [-4.096, 0.411, 20.746], [-0.166, 1.799, 22.058], [-5.412, 1.798, 22.051], [-2.78, 1.798, 22.05], [-0.166, 4.572, 22.054], [-5.408, 4.573, 22.062], [-2.784, 4.573, 22.062], [-1.466, 3.188, 23.382], [-6.727, 3.188, 23.383], [-4.096, 3.179, 23.372], [-1.466, 0.401, 23.37], [-6.727, 0.401, 23.37], [-4.096, 0.409, 23.363]]}, "structure_relaxed_in_r2scan": {"lattice_angstrom": [[0.0, 5.561, 0.0], [-7.861, 0.0, 0.0], [3.745, 1.854, 41.07]], "species": ["Cu", "Cu", "Cu", "Cu", "Cu", "Cu", "Be", "Be", "Be", "Be", "Be", "Be", "Cu", "Cu", "Cu", "Cu", "Cu", "Cu", "As", "Ga", "Ga", "As", "Ga", "P", "P", "Ga", "Ga", "Ga", "As", "As", "Ga", "P", "Ga", "P", "As", "Ga", "As", "Ga", "Ga", "P", "Ga", "P", "As", "Ga", "As", "Ga", "Ga", "P", "Ga", "P", "As", "Ga", "As", "Ga", "Ga", "P", "Ga", "P", "As", "As", "Ga", "Ga", "Ga", "Ga", "P", "P", "As", "As", "Ga", "Ga", "Cu", "Be", "Cu", "Cu", "Cu", "Cu", "Cu", "Cu", "Be", "Be", "Be", "Be", "Be", "Be", "Cu", "Cu", "Cu", "Cu", "Cu", "Cu", "Be", "Be", "Be", "Be", "Be", "Be", "Cu", "Cu", "Cu", "Cu", "Cu", "Cu", "Be", "Be", "Be", "Be", "Be", "Be", "Cu", "Cu", "Cu", "Cu", "Cu", "Cu", "Be", "Be", "Be", "Be", "Be", "Be"], "cartesian_positions_angstrom": [[-6.539, 5.498, -16.477], [-1.286, 5.504, -16.48], [-6.499, 2.714, -16.494], [-1.328, 2.71, -16.492], [-3.914, 5.484, -16.454], [-3.913, 2.736, -16.431], [-7.842, 1.34, -15.311], [-7.847, 4.084, -15.273], [-5.238, 4.13, -15.222], [-2.587, 4.134, -15.225], [-5.21, 1.295, -15.189], [-2.62, 1.295, -15.19], [-6.537, 2.628, -13.962], [-1.288, 2.629, -13.958], [-1.262, 5.563, -13.848], [-6.57, 5.561, -13.849], [-3.915, 5.489, -13.841], [-3.913, 2.678, -13.792], [-7.851, 4.22, -12.094], [-2.07, 2.71, -11.736], [-5.771, 2.714, -11.735], [-3.92, 4.308, -11.778], [0.006, 5.556, -9.941], [-5.912, 1.379, -9.812], [-1.934, 1.381, -9.81], [-3.922, 5.662, -9.753], [-5.91, 2.73, -7.854], [-1.94, 2.731, -7.852], [-7.856, 4.181, -7.908], [-3.925, 4.148, -7.859], [-3.928, 0.044, -5.896], [-5.895, 1.386, -5.896], [0.003, 0.042, -5.91], [-1.96, 1.386, -5.896], [-3.93, 4.171, -3.931], [-5.896, 2.732, -3.931], [0.0, 4.171, -3.931], [-1.965, 2.732, -3.931], [-3.93, 0.049, -1.965], [-5.896, 1.39, -1.965], [0.0, 0.049, -1.965], [-1.965, 1.39, -1.965], [-3.93, 4.171, 0.0], [-5.896, 2.732, 0.0], [0.0, 4.171, 0.0], [-1.965, 2.732, 0.0], [-3.93, 0.049, 1.965], [-5.896, 1.39, 1.965], [0.0, 0.049, 1.965], [-1.965, 1.39, 1.965], [-3.93, 4.171, 3.931], [-5.896, 2.732, 3.931], [0.0, 4.171, 3.931], [-1.965, 2.732, 3.931], [-3.917, 0.05, 5.908], [-5.887, 1.392, 5.884], [0.002, 0.055, 5.901], [-1.958, 1.399, 5.906], [-3.909, 4.169, 7.875], [-7.852, 4.183, 7.869], [-5.887, 2.75, 7.841], [-1.944, 2.735, 7.894], [-3.9, 5.644, 9.826], [0.004, 5.628, 9.846], [-5.87, 1.395, 9.776], [-1.947, 1.426, 9.891], [0.033, 4.106, 11.785], [-3.934, 4.213, 11.868], [-5.868, 2.617, 11.84], [-1.958, 2.594, 12.047], [-6.62, 0.402, 12.785], [-4.202, 0.482, 13.122], [-2.808, 4.543, 14.184], [-0.253, 1.85, 14.175], [-0.199, 4.577, 14.197], [-5.446, 1.902, 14.202], [-2.738, 1.796, 14.198], [-5.375, 4.423, 14.243], [-4.113, 0.494, 15.465], [-6.711, 0.412, 15.464], [-1.494, 0.369, 15.54], [-1.509, 3.215, 15.585], [-4.092, 3.091, 15.604], [-6.728, 3.166, 15.596], [-0.153, 4.583, 16.77], [-5.387, 4.612, 16.796], [-2.849, 4.598, 16.791], [-5.444, 1.751, 16.834], [-0.182, 1.772, 16.805], [-2.759, 1.768, 16.827], [-1.483, 3.228, 18.074], [-6.717, 3.204, 18.078], [-4.109, 3.16, 18.086], [-1.479, 0.36, 18.096], [-6.738, 0.379, 18.109], [-4.094, 0.424, 18.123], [-0.177, 1.799, 19.394], [-5.426, 1.795, 19.412], [-2.77, 1.802, 19.404], [-0.168, 4.565, 19.393], [-5.404, 4.574, 19.411], [-2.805, 4.567, 19.41], [-1.47, 3.198, 20.71], [-6.732, 3.192, 20.706], [-4.101, 3.182, 20.706], [-1.47, 0.386, 20.707], [-6.734, 0.392, 20.709], [-4.097, 0.406, 20.715], [-0.17, 1.792, 22.0], [-5.411, 1.798, 21.999], [-2.788, 1.798, 21.999], [-0.168, 4.573, 22.025], [-5.417, 4.571, 22.012], [-2.785, 4.57, 22.014], [-1.46, 3.17, 23.314], [-6.741, 3.169, 23.316], [-4.098, 3.189, 23.312], [-1.477, 0.421, 23.307], [-6.722, 0.422, 23.309], [-4.099, 0.391, 23.319]]}}, {"contact_face": "(110)", "contact_strains_percent": [-1.9, -2.0], "area_angstrom2": 87.4, "formula": "As28Be63Cu63Ga52P24", "electron_barrier_eV": 0.94, "hole_barrier_eV": 0.86, "interface_energy_J_per_m2": 1.42, "k_mesh": [4, 2, 1], "largest_force_eV_per_angstrom": 0.041, "relaxation_settled": true, "thickest_mixed_layer_angstrom": 0.0, "contact_atoms": 126, "contact_atoms_over_3.6_angstrom_from_the_semiconductors": 90, "structure_from_the_learned_potential": {"lattice_angstrom": [[7.861, 0.0, 0.0], [0.0, 11.122, 0.0], [-3.508, 4.295, 39.209]], "species": ["Cu", "Be", "Cu", "Be", "Be", "Cu", "Cu", "Cu", "Be", "Cu", "Be", "Be", "Cu", "Cu", "Be", "Be", "Cu", "Be", "Be", "Cu", "Cu", "Be", "Be", "Be", "Be", "Cu", "Cu", "Cu", "Cu", "Cu", "Be", "Be", "Be", "Cu", "Be", "Cu", "As", "Ga", "Ga", "Ga", "As", "As", "Ga", "As", "P", "P", "P", "P", "Ga", "Ga", "Ga", "Ga", "Ga", "Ga", "Ga", "Ga", "As", "As", "As", "As", "Ga", "P", "Ga", "P", "Ga", "P", "Ga", "P", "As", "Ga", "As", "Ga", "As", "Ga", "As", "Ga", "Ga", "P", "Ga", "P", "Ga", "P", "Ga", "P", "As", "Ga", "As", "Ga", "As", "Ga", "As", "Ga", "Ga", "P", "Ga", "P", "Ga", "P", "Ga", "P", "As", "Ga", "As", "Ga", "As", "Ga", "As", "Ga", "Ga", "P", "Ga", "P", "Ga", "P", "Ga", "P", "As", "As", "As", "As", "Ga", "Ga", "Ga", "Ga", "Ga", "Ga", "Ga", "Ga", "P", "P", "P", "P", "As", "Ga", "As", "As", "Ga", "Ga", "As", "Ga", "Cu", "Be", "Cu", "Be", "Be", "Be", "Cu", "Cu", "Cu", "Cu", "Cu", "Be", "Be", "Be", "Be", "Cu", "Cu", "Be", "Be", "Cu", "Be", "Be", "Cu", "Cu", "Be", "Be", "Cu", "Be", "Cu", "Cu", "Cu", "Be", "Be", "Cu", "Be", "Cu", "Cu", "Be", "Cu", "Be", "Cu", "Be", "Cu", "Be", "Cu", "Be", "Cu", "Be", "Cu", "Be", "Cu", "Be", "Cu", "Be", "Cu", "Be", "Cu", "Be", "Cu", "Be", "Cu", "Be", "Cu", "Be", "Cu", "Be", "Cu", "Be", "Cu", "Be", "Cu", "Be", "Cu", "Be", "Cu", "Be", "Cu", "Be", "Cu", "Be", "Cu", "Be", "Cu", "Be", "Cu", "Be", "Cu", "Be", "Cu", "Be"], "cartesian_positions_angstrom": [[1.832, 6.625, -15.95], [5.785, 1.04, -15.867], [5.324, 7.902, -15.87], [1.401, 2.321, -15.858], [0.491, 4.824, -15.821], [7.074, 2.943, -15.8], [4.448, 10.346, -15.81], [0.094, 0.477, -15.792], [4.875, 3.552, -15.766], [2.694, 4.177, -15.797], [3.14, 8.466, -15.757], [4.003, 6.074, -15.745], [3.601, 1.68, -15.756], [0.95, 9.108, -15.769], [2.257, 10.972, -15.743], [6.636, 9.746, -15.744], [6.164, 5.408, -15.723], [7.524, 7.209, -15.695], [1.396, 7.703, -14.076], [5.326, 2.194, -14.001], [0.98, 3.56, -14.021], [2.241, 5.48, -14.024], [4.896, 9.091, -13.97], [5.706, 6.754, -13.935], [7.492, 1.711, -13.925], [2.662, 9.717, -13.922], [1.839, 1.156, -13.894], [4.428, 4.865, -13.901], [7.115, 8.473, -13.891], [6.194, 10.997, -13.881], [3.179, 2.977, -13.879], [0.5, 10.443, -13.882], [6.606, 4.084, -13.868], [3.521, 7.263, -13.796], [3.972, 0.374, -13.784], [7.854, 5.955, -13.748], [3.975, 9.896, -11.859], [1.893, 2.556, -11.833], [5.834, 8.157, -11.836], [2.034, 8.176, -11.827], [7.865, 4.278, -11.84], [0.039, 9.677, -11.796], [5.983, 2.576, -11.734], [3.959, 4.003, -11.753], [5.848, 6.935, -9.839], [1.93, 1.372, -9.816], [2.01, 6.96, -9.814], [5.966, 1.368, -9.745], [7.871, 5.697, -9.839], [3.908, 5.561, -9.837], [3.953, 11.256, -9.809], [7.87, 11.11, -9.798], [5.88, 8.288, -7.858], [1.956, 2.74, -7.851], [1.989, 8.295, -7.84], [5.923, 2.757, -7.819], [0.012, 4.204, -7.895], [3.936, 9.747, -7.889], [3.934, 4.149, -7.86], [7.866, 9.685, -7.846], [7.862, 0.038, -5.891], [5.892, 6.943, -5.901], [7.866, 5.61, -5.894], [5.903, 1.386, -5.89], [3.932, 0.047, -5.896], [1.974, 6.945, -5.893], [3.932, 5.599, -5.89], [1.961, 1.385, -5.901], [7.861, 9.732, -3.931], [5.896, 8.293, -3.931], [7.861, 4.171, -3.931], [5.896, 2.732, -3.931], [3.93, 9.732, -3.931], [1.965, 8.293, -3.931], [3.93, 4.171, -3.931], [1.965, 2.732, -3.931], [7.861, 0.049, -1.965], [5.896, 6.951, -1.965], [7.861, 5.61, -1.965], [5.896, 1.39, -1.965], [3.93, 0.049, -1.965], [1.965, 6.951, -1.965], [3.93, 5.61, -1.965], [1.965, 1.39, -1.965], [7.861, 9.732, 0.0], [5.896, 8.293, 0.0], [7.861, 4.171, 0.0], [5.896, 2.732, 0.0], [3.93, 9.732, 0.0], [1.965, 8.293, 0.0], [3.93, 4.171, 0.0], [1.965, 2.732, 0.0], [7.861, 0.049, 1.965], [5.896, 6.951, 1.965], [7.861, 5.61, 1.965], [5.896, 1.39, 1.965], [3.93, 0.049, 1.965], [1.965, 6.951, 1.965], [3.93, 5.61, 1.965], [1.965, 1.39, 1.965], [7.861, 9.732, 3.931], [5.896, 8.293, 3.931], [7.861, 4.171, 3.931], [5.896, 2.732, 3.931], [3.93, 9.732, 3.931], [1.965, 8.293, 3.931], [3.93, 4.171, 3.931], [1.965, 2.732, 3.931], [7.86, 0.045, 5.896], [5.897, 6.944, 5.887], [7.857, 5.596, 5.893], [5.887, 1.379, 5.898], [3.926, 0.035, 5.892], [1.956, 6.943, 5.899], [3.927, 5.605, 5.898], [1.968, 1.381, 5.89], [7.856, 4.122, 7.848], [3.924, 9.707, 7.86], [3.926, 4.181, 7.89], [0.001, 9.76, 7.895], [5.912, 8.313, 7.818], [1.978, 2.729, 7.837], [1.946, 8.298, 7.849], [5.872, 2.722, 7.856], [7.855, 5.543, 9.804], [3.937, 5.688, 9.81], [3.895, 11.117, 9.839], [-0.004, 11.25, 9.84], [5.95, 6.922, 9.742], [1.915, 6.927, 9.812], [1.996, 1.393, 9.809], [5.835, 1.367, 9.834], [3.944, 9.558, 11.751], [5.969, 8.135, 11.729], [0.021, 4.106, 11.798], [-0.007, 9.83, 11.842], [5.82, 2.592, 11.829], [2.021, 2.608, 11.822], [3.963, 4.328, 11.861], [1.887, 8.111, 11.83], [7.84, 0.369, 13.755], [3.958, 5.915, 13.795], [3.504, 1.675, 13.798], [6.593, 9.618, 13.873], [0.486, 4.852, 13.889], [3.164, 8.503, 13.887], [6.177, 5.403, 13.865], [7.099, 2.88, 13.886], [1.823, 6.69, 13.887], [4.412, 10.397, 13.905], [2.652, 4.127, 13.92], [5.688, 1.167, 13.933], [7.473, 7.244, 13.929], [4.88, 3.494, 13.972], [2.225, 11.011, 14.019], [0.967, 9.087, 14.018], [5.314, 7.732, 13.996], [1.381, 2.118, 14.069], [7.506, 1.623, 15.696], [6.147, 10.942, 15.727], [6.621, 4.158, 15.738], [2.241, 5.382, 15.742], [3.591, 7.209, 15.762], [0.935, 3.519, 15.768], [3.985, 0.486, 15.745], [3.124, 2.877, 15.757], [2.677, 9.709, 15.796], [4.86, 9.084, 15.764], [0.08, 6.009, 15.792], [4.432, 4.754, 15.813], [7.061, 8.474, 15.805], [0.474, 10.356, 15.816], [1.39, 7.848, 15.853], [5.308, 2.313, 15.87], [5.773, 6.566, 15.855], [1.814, 1.035, 15.944], [0.055, 0.453, 17.7], [2.249, 10.91, 17.756], [4.426, 10.319, 17.669], [6.61, 9.725, 17.68], [0.932, 9.085, 17.714], [3.122, 8.457, 17.694], [7.056, 2.902, 17.675], [1.371, 2.316, 17.74], [3.559, 1.671, 17.709], [5.739, 1.033, 17.694], [6.193, 5.356, 17.707], [0.509, 4.756, 17.689], [2.684, 4.15, 17.678], [4.862, 3.536, 17.727], [5.311, 7.862, 17.692], [7.501, 7.215, 17.694], [1.834, 6.599, 17.694], [4.016, 6.0, 17.711], [6.191, 10.949, 19.587], [0.505, 10.312, 19.608], [2.691, 9.689, 19.623], [4.873, 9.102, 19.591], [7.053, 8.456, 19.583], [1.375, 7.845, 19.603], [5.296, 2.287, 19.593], [7.488, 1.693, 19.609], [1.81, 1.05, 19.619], [3.995, 0.427, 19.597], [4.438, 4.759, 19.616], [6.621, 4.123, 19.608], [0.941, 3.54, 19.605], [3.12, 2.904, 19.6], [3.564, 7.237, 19.609], [5.747, 6.604, 19.597], [0.07, 5.989, 19.605], [2.26, 5.377, 19.612], [4.426, 10.338, 21.505], [6.619, 9.676, 21.45], [0.932, 9.079, 21.534], [3.119, 8.486, 21.534], [5.3, 7.851, 21.486], [7.487, 7.219, 21.511], [3.56, 1.662, 21.533], [5.74, 1.081, 21.467], [0.072, 0.437, 21.5], [2.25, 10.911, 21.514], [2.703, 4.123, 21.504], [4.878, 3.513, 21.513], [7.05, 2.913, 21.535], [1.37, 2.304, 21.481], [1.816, 6.63, 21.512], [4.002, 5.99, 21.512], [6.197, 5.363, 21.519], [0.522, 4.766, 21.51]]}, "structure_relaxed_in_r2scan": {"lattice_angstrom": [[7.861, 0.0, 0.0], [0.0, 11.122, 0.0], [-3.572, 4.265, 39.223]], "species": ["Cu", "Be", "Cu", "Be", "Be", "Cu", "Cu", "Cu", "Be", "Cu", "Be", "Be", "Cu", "Cu", "Be", "Be", "Cu", "Be", "Be", "Cu", "Cu", "Be", "Be", "Be", "Be", "Cu", "Cu", "Cu", "Cu", "Cu", "Be", "Be", "Be", "Cu", "Be", "Cu", "As", "Ga", "Ga", "Ga", "As", "As", "Ga", "As", "P", "P", "P", "P", "Ga", "Ga", "Ga", "Ga", "Ga", "Ga", "Ga", "Ga", "As", "As", "As", "As", "Ga", "P", "Ga", "P", "Ga", "P", "Ga", "P", "As", "Ga", "As", "Ga", "As", "Ga", "As", "Ga", "Ga", "P", "Ga", "P", "Ga", "P", "Ga", "P", "As", "Ga", "As", "Ga", "As", "Ga", "As", "Ga", "Ga", "P", "Ga", "P", "Ga", "P", "Ga", "P", "As", "Ga", "As", "Ga", "As", "Ga", "As", "Ga", "Ga", "P", "Ga", "P", "Ga", "P", "Ga", "P", "As", "As", "As", "As", "Ga", "Ga", "Ga", "Ga", "Ga", "Ga", "Ga", "Ga", "P", "P", "P", "P", "As", "Ga", "As", "As", "Ga", "Ga", "As", "Ga", "Cu", "Be", "Cu", "Be", "Be", "Be", "Cu", "Cu", "Cu", "Cu", "Cu", "Be", "Be", "Be", "Be", "Cu", "Cu", "Be", "Be", "Cu", "Be", "Be", "Cu", "Cu", "Be", "Be", "Cu", "Be", "Cu", "Cu", "Cu", "Be", "Be", "Cu", "Be", "Cu", "Cu", "Be", "Cu", "Be", "Cu", "Be", "Cu", "Be", "Cu", "Be", "Cu", "Be", "Cu", "Be", "Cu", "Be", "Cu", "Be", "Cu", "Be", "Cu", "Be", "Cu", "Be", "Cu", "Be", "Cu", "Be", "Cu", "Be", "Cu", "Be", "Cu", "Be", "Cu", "Be", "Cu", "Be", "Cu", "Be", "Cu", "Be", "Cu", "Be", "Cu", "Be", "Cu", "Be", "Cu", "Be", "Cu", "Be", "Cu", "Be"], "cartesian_positions_angstrom": [[1.845, 6.649, -15.968], [5.796, 1.072, -15.893], [5.349, 7.901, -15.9], [1.405, 2.331, -15.872], [0.504, 4.844, -15.837], [7.085, 2.955, -15.801], [4.457, 10.373, -15.82], [0.1, 0.484, -15.776], [4.887, 3.561, -15.762], [2.711, 4.175, -15.819], [3.155, 8.477, -15.748], [4.005, 6.087, -15.706], [3.601, 1.676, -15.75], [0.96, 9.111, -15.777], [2.258, 10.972, -15.734], [6.652, 9.746, -15.776], [6.171, 5.419, -15.735], [7.534, 7.206, -15.692], [1.393, 7.699, -14.077], [5.317, 2.213, -13.99], [0.977, 3.562, -14.032], [2.24, 5.484, -14.076], [4.884, 9.084, -14.035], [5.699, 6.756, -13.951], [7.47, 1.718, -13.929], [2.651, 9.716, -13.912], [1.82, 1.163, -13.893], [4.418, 4.849, -13.879], [7.111, 8.489, -13.904], [6.17, 10.994, -13.94], [3.168, 2.969, -13.906], [0.489, 10.452, -13.892], [6.601, 4.088, -13.915], [3.522, 7.269, -13.782], [3.958, 0.392, -13.782], [7.863, 5.945, -13.741], [3.996, 9.914, -11.856], [1.874, 2.565, -11.83], [5.799, 8.131, -11.857], [2.044, 8.189, -11.827], [7.841, 4.283, -11.825], [0.03, 9.656, -11.793], [5.969, 2.601, -11.717], [3.938, 3.987, -11.715], [5.844, 6.936, -9.825], [1.92, 1.365, -9.804], [2.007, 6.962, -9.805], [5.96, 1.362, -9.736], [7.866, 5.704, -9.836], [3.906, 5.561, -9.832], [3.945, 11.26, -9.811], [7.859, 11.101, -9.807], [5.873, 8.286, -7.865], [1.949, 2.733, -7.858], [1.991, 8.289, -7.843], [5.925, 2.749, -7.824], [0.009, 4.206, -7.89], [3.931, 9.752, -7.884], [3.932, 4.141, -7.857], [7.863, 9.68, -7.847], [7.862, 0.036, -5.902], [5.89, 6.946, -5.896], [7.865, 5.615, -5.901], [5.905, 1.386, -5.882], [3.932, 0.052, -5.902], [1.977, 6.945, -5.885], [3.933, 5.597, -5.9], [1.959, 1.386, -5.895], [7.861, 9.732, -3.931], [5.896, 8.293, -3.931], [7.861, 4.171, -3.931], [5.896, 2.732, -3.931], [3.93, 9.732, -3.931], [1.965, 8.293, -3.931], [3.93, 4.171, -3.931], [1.965, 2.732, -3.931], [7.861, 0.049, -1.965], [5.896, 6.951, -1.965], [7.861, 5.61, -1.965], [5.896, 1.39, -1.965], [3.93, 0.049, -1.965], [1.965, 6.951, -1.965], [3.93, 5.61, -1.965], [1.965, 1.39, -1.965], [7.861, 9.732, 0.0], [5.896, 8.293, 0.0], [7.861, 4.171, 0.0], [5.896, 2.732, 0.0], [3.93, 9.732, 0.0], [1.965, 8.293, 0.0], [3.93, 4.171, 0.0], [1.965, 2.732, 0.0], [7.861, 0.049, 1.965], [5.896, 6.951, 1.965], [7.861, 5.61, 1.965], [5.896, 1.39, 1.965], [3.93, 0.049, 1.965], [1.965, 6.951, 1.965], [3.93, 5.61, 1.965], [1.965, 1.39, 1.965], [7.861, 9.732, 3.931], [5.896, 8.293, 3.931], [7.861, 4.171, 3.931], [5.896, 2.732, 3.931], [3.93, 9.732, 3.931], [1.965, 8.293, 3.931], [3.93, 4.171, 3.931], [1.965, 2.732, 3.931], [7.868, 0.056, 5.9], [5.906, 6.951, 5.882], [7.863, 5.601, 5.901], [5.892, 1.387, 5.894], [3.934, 0.04, 5.898], [1.961, 6.949, 5.894], [3.935, 5.616, 5.901], [1.978, 1.388, 5.886], [7.869, 4.129, 7.848], [3.94, 9.709, 7.853], [3.941, 4.197, 7.883], [0.018, 9.774, 7.89], [5.933, 8.317, 7.824], [1.996, 2.741, 7.839], [1.958, 8.3, 7.855], [5.882, 2.731, 7.859], [7.874, 5.551, 9.809], [3.964, 5.709, 9.808], [3.917, 11.135, 9.823], [0.024, 11.277, 9.835], [5.977, 6.94, 9.742], [1.937, 6.932, 9.798], [2.024, 1.42, 9.802], [5.858, 1.383, 9.818], [3.949, 9.57, 11.703], [5.983, 8.186, 11.724], [0.054, 4.108, 11.795], [0.012, 9.864, 11.828], [5.831, 2.579, 11.844], [2.082, 2.636, 11.831], [4.035, 4.384, 11.865], [1.901, 8.133, 11.821], [7.859, 0.354, 13.774], [3.952, 5.94, 13.805], [3.51, 1.677, 13.812], [6.596, 9.616, 13.903], [0.481, 4.862, 13.905], [3.173, 8.486, 13.905], [6.156, 5.388, 13.901], [7.108, 2.888, 13.897], [1.813, 6.698, 13.875], [4.415, 10.381, 13.881], [2.648, 4.126, 13.903], [5.699, 1.163, 13.926], [7.454, 7.237, 13.927], [4.88, 3.483, 14.025], [2.235, 11.003, 14.052], [0.973, 9.08, 14.027], [5.323, 7.751, 13.985], [1.389, 2.119, 14.062], [7.506, 1.626, 15.704], [6.151, 10.948, 15.72], [6.622, 4.152, 15.762], [2.238, 5.384, 15.718], [3.59, 7.205, 15.757], [0.93, 3.517, 15.777], [3.984, 0.479, 15.721], [3.12, 2.88, 15.752], [2.688, 9.691, 15.803], [4.866, 9.087, 15.76], [0.081, 6.007, 15.779], [4.422, 4.761, 15.826], [7.065, 8.471, 15.802], [0.48, 10.351, 15.842], [1.39, 7.843, 15.867], [5.313, 2.299, 15.878], [5.775, 6.57, 15.859], [1.816, 1.037, 15.935], [0.07, 0.456, 17.715], [2.25, 10.907, 17.755], [4.427, 10.316, 17.658], [6.613, 9.729, 17.672], [0.921, 9.08, 17.714], [3.11, 8.456, 17.714], [7.052, 2.896, 17.697], [1.368, 2.314, 17.737], [3.566, 1.669, 17.709], [5.745, 1.016, 17.712], [6.188, 5.354, 17.713], [0.501, 4.749, 17.691], [2.682, 4.152, 17.664], [4.857, 3.539, 17.73], [5.296, 7.86, 17.689], [7.49, 7.217, 17.699], [1.822, 6.585, 17.7], [4.017, 6.003, 17.725], [6.189, 10.938, 19.604], [0.499, 10.304, 19.61], [2.686, 9.688, 19.632], [4.862, 9.092, 19.594], [7.042, 8.455, 19.588], [1.367, 7.846, 19.603], [5.285, 2.286, 19.592], [7.479, 1.684, 19.618], [1.804, 1.044, 19.628], [3.99, 0.421, 19.587], [4.42, 4.748, 19.616], [6.609, 4.13, 19.626], [0.929, 3.528, 19.601], [3.107, 2.905, 19.598], [3.55, 7.229, 19.613], [5.733, 6.597, 19.608], [0.054, 5.988, 19.598], [2.244, 5.367, 19.625], [4.414, 10.336, 21.497], [6.594, 9.658, 21.463], [0.909, 9.072, 21.555], [3.102, 8.478, 21.536], [5.28, 7.838, 21.497], [7.462, 7.203, 21.504], [3.529, 1.644, 21.518], [5.717, 1.084, 21.462], [0.048, 0.42, 21.509], [2.233, 10.894, 21.512], [2.673, 4.108, 21.51], [4.85, 3.507, 21.533], [7.024, 2.901, 21.55], [1.342, 2.3, 21.484], [1.789, 6.628, 21.513], [3.977, 5.973, 21.518], [6.17, 5.35, 21.534], [0.499, 4.765, 21.494]]}}, {"contact_face": "(110)", "contact_strains_percent": [4.0, 4.0], "area_angstrom2": 43.7, "formula": "As14Be29Cu28Ga27P14", "electron_barrier_eV": 0.89, "hole_barrier_eV": 0.92, "interface_energy_J_per_m2": 1.12, "rough_electron_barriers_at_the_semiconductors_upper_and_lower_faces_from_the_field_in_its_middle_eV": [0.95, 0.82], "k_mesh": [4, 4, 1], "largest_force_eV_per_angstrom": 0.07, "relaxation_settled": true, "thickest_mixed_layer_angstrom": 0.0, "contact_atoms": 57, "contact_atoms_over_3.6_angstrom_from_the_semiconductors": 39, "structure_from_the_learned_potential": {"lattice_angstrom": [[3.93, 5.561, 0.0], [-3.93, 5.561, 0.0], [1.878, 2.838, 40.342]], "species": ["Be", "Be", "Be", "Be", "Cu", "Cu", "Cu", "Cu", "Cu", "Cu", "Cu", "Cu", "Be", "Be", "Be", "Be", "Ga", "As", "As", "Ga", "P", "P", "Ga", "Ga", "Ga", "Ga", "As", "As", "Ga", "P", "Ga", "P", "As", "Ga", "As", "Ga", "Ga", "P", "Ga", "P", "As", "Ga", "As", "Ga", "Ga", "P", "Ga", "P", "As", "Ga", "As", "Ga", "Ga", "P", "Ga", "P", "As", "As", "Ga", "Ga", "Ga", "Ga", "P", "P", "As", "Ga", "Ga", "As", "Ga", "Be", "P", "P", "Be", "Be", "Cu", "Cu", "Be", "Be", "Cu", "Cu", "Cu", "Cu", "Be", "Be", "Be", "Cu", "Cu", "Be", "Cu", "Be", "Cu", "Be", "Cu", "Be", "Cu", "Be", "Cu", "Be", "Cu", "Be", "Cu", "Be", "Cu", "Be", "Cu", "Be", "Cu", "Be", "Cu", "Be", "Cu", "Be"], "cartesian_positions_angstrom": [[2.037, 5.457, -15.651], [2.039, 8.361, -15.654], [-1.892, 8.362, -15.655], [-1.893, 5.456, -15.65], [0.064, 6.899, -15.638], [0.064, 1.338, -15.638], [0.078, 9.645, -15.605], [0.078, 4.084, -15.605], [2.029, 6.892, -13.912], [-1.902, 6.893, -13.912], [2.043, 4.211, -13.769], [-1.887, 4.211, -13.768], [0.065, 11.156, -13.754], [0.064, 5.595, -13.754], [0.068, 8.124, -13.738], [0.068, 2.562, -13.738], [1.969, 8.072, -11.862], [0.011, 4.25, -11.896], [0.011, 9.811, -11.896], [-1.961, 8.072, -11.862], [-1.957, 6.951, -9.813], [1.973, 6.952, -9.813], [0.007, 5.606, -9.818], [0.007, 11.168, -9.818], [1.972, 8.296, -7.837], [-1.959, 8.296, -7.837], [0.006, 4.162, -7.869], [0.007, 9.724, -7.869], [0.002, 0.045, -5.889], [-1.963, 6.945, -5.897], [0.002, 5.606, -5.889], [1.967, 6.945, -5.897], [0.0, 9.732, -3.931], [-1.965, 8.293, -3.931], [0.0, 4.171, -3.931], [1.965, 8.293, -3.931], [0.0, 0.049, -1.965], [-1.965, 6.951, -1.965], [0.0, 5.61, -1.965], [1.965, 6.951, -1.965], [0.0, 9.732, 0.0], [-1.965, 8.293, 0.0], [0.0, 4.171, 0.0], [1.965, 8.293, 0.0], [0.0, 0.049, 1.965], [-1.965, 6.951, 1.965], [0.0, 5.61, 1.965], [1.965, 6.951, 1.965], [0.0, 9.732, 3.931], [-1.965, 8.293, 3.931], [0.0, 4.171, 3.931], [1.965, 8.293, 3.931], [-0.004, 0.037, 5.908], [-1.969, 6.945, 5.894], [-0.004, 5.608, 5.883], [1.961, 6.945, 5.894], [-0.005, 4.159, 7.837], [-0.005, 9.734, 7.897], [1.956, 8.294, 7.851], [-1.966, 8.294, 7.85], [-0.009, 5.624, 9.762], [-0.009, 11.139, 9.897], [-1.974, 6.94, 9.819], [1.956, 6.94, 9.819], [-0.01, 4.118, 11.682], [-1.923, 8.298, 11.752], [1.905, 8.298, 11.752], [-0.009, 9.793, 11.952], [-0.014, 5.352, 13.701], [-0.015, 11.128, 13.711], [2.019, 7.016, 13.791], [-2.052, 7.018, 13.792], [-1.982, 5.395, 15.401], [1.961, 5.396, 15.402], [-0.016, 7.124, 15.409], [-0.013, 1.448, 15.426], [-1.977, 8.457, 15.442], [1.952, 8.454, 15.444], [-0.01, 9.767, 15.613], [-0.01, 4.136, 15.706], [-1.972, 6.928, 17.313], [1.946, 6.926, 17.313], [-0.014, 5.682, 17.334], [-0.014, 11.213, 17.338], [-0.012, 8.285, 17.341], [-1.971, 4.183, 17.348], [1.947, 4.183, 17.348], [-0.014, 2.678, 17.37], [-0.013, 4.182, 19.122], [-1.98, 8.325, 19.163], [-0.013, 6.96, 19.225], [1.954, 5.575, 19.182], [-0.013, 9.739, 19.119], [1.955, 8.326, 19.162], [-0.013, 1.386, 19.235], [-1.979, 5.575, 19.182], [-1.978, 4.168, 21.017], [-0.014, 2.828, 21.015], [-1.979, 6.961, 21.023], [-0.014, 5.524, 21.018], [1.952, 4.168, 21.017], [-0.014, 8.388, 21.018], [1.95, 6.961, 21.023], [-0.014, 11.08, 21.024], [-0.016, 9.735, 22.905], [1.951, 8.33, 22.875], [-0.014, 1.398, 22.822], [-1.981, 5.568, 22.86], [-0.016, 4.176, 22.901], [-1.979, 8.33, 22.875], [-0.014, 6.957, 22.823], [1.951, 5.568, 22.86]]}, "structure_relaxed_in_r2scan": {"lattice_angstrom": [[3.93, 5.561, 0.0], [-3.93, 5.561, 0.0], [1.89, 2.878, 40.417]], "species": ["Be", "Be", "Be", "Be", "Cu", "Cu", "Cu", "Cu", "Cu", "Cu", "Cu", "Cu", "Be", "Be", "Be", "Be", "Ga", "As", "As", "Ga", "P", "P", "Ga", "Ga", "Ga", "Ga", "As", "As", "Ga", "P", "Ga", "P", "As", "Ga", "As", "Ga", "Ga", "P", "Ga", "P", "As", "Ga", "As", "Ga", "Ga", "P", "Ga", "P", "As", "Ga", "As", "Ga", "Ga", "P", "Ga", "P", "As", "As", "Ga", "Ga", "Ga", "Ga", "P", "P", "As", "Ga", "Ga", "As", "Ga", "Be", "P", "P", "Be", "Be", "Cu", "Cu", "Be", "Be", "Cu", "Cu", "Cu", "Cu", "Be", "Be", "Be", "Cu", "Cu", "Be", "Cu", "Be", "Cu", "Be", "Cu", "Be", "Cu", "Be", "Cu", "Be", "Cu", "Be", "Cu", "Be", "Cu", "Be", "Cu", "Be", "Cu", "Be", "Cu", "Be", "Cu", "Be"], "cartesian_positions_angstrom": [[2.034, 5.455, -15.636], [2.036, 8.291, -15.696], [-1.894, 8.306, -15.696], [-1.897, 5.447, -15.643], [0.066, 6.854, -15.645], [0.063, 1.293, -15.644], [0.074, 9.61, -15.652], [0.074, 4.05, -15.652], [2.031, 6.898, -13.884], [-1.9, 6.893, -13.885], [2.048, 4.137, -13.842], [-1.883, 4.149, -13.841], [0.066, 11.093, -13.775], [0.069, 5.531, -13.775], [0.076, 8.109, -13.781], [0.073, 2.549, -13.782], [1.966, 8.16, -11.817], [0.004, 4.28, -11.847], [0.005, 9.842, -11.847], [-1.964, 8.167, -11.817], [-1.958, 6.972, -9.789], [1.972, 6.975, -9.783], [0.008, 5.638, -9.808], [0.005, 11.199, -9.808], [1.97, 8.311, -7.835], [-1.96, 8.31, -7.838], [0.006, 4.182, -7.854], [0.005, 9.743, -7.854], [0.002, 0.05, -5.892], [-1.962, 6.956, -5.889], [0.003, 5.611, -5.892], [1.968, 6.956, -5.888], [0.0, 9.732, -3.931], [-1.965, 8.293, -3.931], [0.0, 4.171, -3.931], [1.965, 8.293, -3.931], [0.0, 0.049, -1.965], [-1.965, 6.951, -1.965], [0.0, 5.61, -1.965], [1.965, 6.951, -1.965], [0.0, 9.732, 0.0], [-1.965, 8.293, 0.0], [0.0, 4.171, 0.0], [1.965, 8.293, 0.0], [0.0, 0.049, 1.965], [-1.965, 6.951, 1.965], [0.0, 5.61, 1.965], [1.965, 6.951, 1.965], [0.0, 9.732, 3.931], [-1.965, 8.293, 3.931], [0.0, 4.171, 3.931], [1.965, 8.293, 3.931], [-0.003, 0.039, 5.907], [-1.968, 6.95, 5.885], [-0.003, 5.61, 5.882], [1.962, 6.95, 5.885], [-0.006, 4.166, 7.824], [-0.005, 9.738, 7.88], [1.956, 8.29, 7.844], [-1.967, 8.29, 7.844], [-0.008, 5.625, 9.756], [-0.008, 11.144, 9.879], [-1.973, 6.946, 9.792], [1.956, 6.946, 9.792], [-0.011, 4.125, 11.66], [-1.924, 8.308, 11.735], [1.903, 8.308, 11.735], [-0.011, 9.805, 11.92], [-0.017, 5.41, 13.659], [-0.017, 11.135, 13.697], [2.024, 7.012, 13.744], [-2.057, 7.013, 13.744], [-1.995, 5.398, 15.405], [1.973, 5.398, 15.405], [-0.009, 7.111, 15.423], [-0.01, 1.45, 15.424], [-1.983, 8.432, 15.428], [1.961, 8.432, 15.429], [-0.012, 9.76, 15.59], [-0.012, 4.157, 15.665], [-1.972, 6.924, 17.32], [1.95, 6.924, 17.321], [-0.011, 5.666, 17.351], [-0.012, 11.214, 17.341], [-0.011, 8.279, 17.329], [-1.978, 4.173, 17.33], [1.952, 4.173, 17.329], [-0.012, 2.687, 17.331], [-0.013, 4.17, 19.134], [-1.976, 8.321, 19.174], [-0.012, 6.961, 19.214], [1.953, 5.577, 19.193], [-0.013, 9.734, 19.124], [1.951, 8.32, 19.174], [-0.012, 1.392, 19.215], [-1.978, 5.578, 19.193], [-1.972, 4.163, 21.026], [-0.011, 2.805, 21.033], [-1.98, 6.963, 21.045], [-0.011, 5.541, 21.039], [1.95, 4.164, 21.026], [-0.011, 8.376, 21.038], [1.953, 6.962, 21.045], [-0.012, 11.089, 21.048], [-0.009, 9.722, 22.93], [1.95, 8.342, 22.906], [-0.013, 1.41, 22.888], [-1.979, 5.562, 22.886], [-0.01, 4.162, 22.915], [-1.973, 8.342, 22.906], [-0.013, 6.96, 22.889], [1.956, 5.562, 22.887]]}}, {"contact_face": "(210)", "contact_strains_percent": [4.0, -1.4], "area_angstrom2": 65.6, "formula": "As21Be40Cu42Ga41P22", "electron_barrier_eV": 1.08, "hole_barrier_eV": 0.72, "interface_energy_J_per_m2": 1.5, "k_mesh": [6, 2, 1], "largest_force_eV_per_angstrom": 0.043, "relaxation_settled": true, "thickest_mixed_layer_angstrom": 0.0, "contact_atoms": 82, "contact_atoms_over_3.6_angstrom_from_the_semiconductors": 53, "structure_from_the_learned_potential": {"lattice_angstrom": [[0.0, 5.561, 0.0], [-11.791, 0.0, 0.0], [-3.072, -0.124, 39.76]], "species": ["Be", "Be", "Be", "Be", "Cu", "Cu", "Cu", "Cu", "Be", "Be", "Be", "Be", "Cu", "Cu", "Cu", "Cu", "Be", "Be", "Be", "Be", "Cu", "Cu", "Cu", "P", "P", "Ga", "Ga", "P", "As", "Ga", "Ga", "As", "Ga", "As", "Ga", "P", "P", "Ga", "P", "Ga", "Ga", "Ga", "Ga", "As", "As", "As", "Ga", "P", "Ga", "P", "Ga", "P", "As", "Ga", "As", "Ga", "As", "Ga", "Ga", "P", "Ga", "P", "Ga", "P", "As", "Ga", "As", "Ga", "As", "Ga", "Ga", "P", "Ga", "P", "Ga", "P", "As", "Ga", "As", "Ga", "As", "Ga", "Ga", "P", "Ga", "P", "Ga", "P", "As", "As", "As", "Ga", "Ga", "Ga", "Ga", "P", "Ga", "Ga", "P", "P", "Ga", "As", "As", "Ga", "Ga", "As", "P", "Cu", "Cu", "Cu", "Be", "Be", "Be", "Be", "Cu", "Cu", "Cu", "Cu", "Be", "Be", "Be", "Be", "Cu", "Cu", "Cu", "Cu", "Be", "Be", "Be", "Be", "Cu", "Cu", "Cu", "Cu", "Be", "Be", "Be", "Be", "Cu", "Cu", "Cu", "Cu", "Be", "Be", "Be", "Be", "Cu", "Cu", "Cu", "Cu", "Be", "Be", "Be", "Be", "Cu", "Cu", "Cu", "Cu", "Be", "Be", "Be", "Be", "Cu", "Cu", "Cu", "Cu"], "cartesian_positions_angstrom": [[-1.656, 1.616, -17.512], [-7.568, 4.325, -17.568], [-7.563, 1.65, -17.541], [-1.691, 4.356, -17.458], [-9.316, 0.283, -17.105], [-9.364, 2.958, -17.002], [-3.487, 2.929, -16.988], [-3.454, 0.257, -16.95], [-11.097, 1.525, -16.428], [-5.176, 4.395, -16.416], [-11.045, 4.535, -16.272], [-5.197, 1.562, -16.223], [-1.16, 5.717, -15.743], [-7.023, 5.67, -15.813], [-1.039, 3.029, -15.694], [-6.985, 3.029, -15.691], [-8.87, 4.43, -15.459], [-2.928, 4.331, -15.365], [-2.918, 1.639, -15.272], [-8.803, 1.602, -15.258], [-10.516, 3.054, -14.712], [-4.615, 3.118, -14.586], [-4.558, 5.637, -14.454], [-6.245, 1.599, -13.956], [-1.367, 1.637, -13.888], [-11.475, 5.295, -13.81], [-7.95, 5.444, -13.569], [-9.812, 1.335, -13.37], [-3.915, 4.236, -12.244], [-1.958, 2.752, -11.839], [-5.843, 2.76, -11.82], [-0.002, 4.171, -11.691], [-9.832, 2.766, -11.531], [-7.823, 4.136, -11.604], [-3.924, 5.542, -10.031], [-2.0, 1.383, -9.894], [-5.848, 1.375, -9.888], [-0.007, 5.652, -9.781], [-9.817, 1.383, -9.653], [-7.837, 5.653, -9.724], [-1.988, 2.716, -7.892], [-5.856, 2.718, -7.888], [-9.827, 2.773, -7.76], [-3.923, 4.179, -7.967], [-0.027, 4.168, -7.848], [-7.825, 4.158, -7.816], [-7.837, 0.054, -5.876], [-9.826, 1.372, -5.857], [-3.926, 0.024, -5.933], [-5.876, 1.391, -5.909], [-0.022, 0.046, -5.888], [-1.979, 1.392, -5.91], [-7.861, 4.171, -3.931], [-9.826, 2.732, -3.931], [-3.93, 4.171, -3.931], [-5.896, 2.732, -3.931], [0.0, 4.171, -3.931], [-1.965, 2.732, -3.931], [-7.861, 0.049, -1.965], [-9.826, 1.39, -1.965], [-3.93, 0.049, -1.965], [-5.896, 1.39, -1.965], [0.0, 0.049, -1.965], [-1.965, 1.39, -1.965], [-7.861, 4.171, 0.0], [-9.826, 2.732, 0.0], [-3.93, 4.171, 0.0], [-5.896, 2.732, 0.0], [0.0, 4.171, 0.0], [-1.965, 2.732, 0.0], [-7.861, 0.049, 1.965], [-9.826, 1.39, 1.965], [-3.93, 0.049, 1.965], [-5.896, 1.39, 1.965], [0.0, 0.049, 1.965], [-1.965, 1.39, 1.965], [-7.861, 4.171, 3.931], [-9.826, 2.732, 3.931], [-3.93, 4.171, 3.931], [-5.896, 2.732, 3.931], [0.0, 4.171, 3.931], [-1.965, 2.732, 3.931], [-7.89, 0.047, 5.883], [-9.846, 1.393, 5.916], [-3.915, 0.039, 5.901], [-5.903, 1.367, 5.847], [-0.008, 0.03, 5.928], [-1.961, 1.387, 5.897], [-7.894, 4.163, 7.843], [-3.919, 4.169, 7.876], [-0.02, 4.171, 7.944], [-5.891, 2.757, 7.748], [-9.876, 2.732, 7.893], [-1.96, 2.711, 7.878], [-7.906, 5.727, 9.711], [-5.883, 1.389, 9.654], [-3.867, 5.633, 9.841], [-0.032, 5.515, 9.997], [-9.921, 1.395, 9.902], [-1.916, 1.392, 9.87], [-5.912, 2.939, 11.404], [-8.031, 4.247, 11.644], [-3.85, 4.178, 11.82], [-9.872, 2.543, 11.997], [-2.087, 2.419, 12.046], [-0.171, 4.196, 12.224], [-5.737, 1.403, 13.174], [-1.865, 5.813, 13.338], [-7.583, 5.615, 13.528], [-7.605, 2.823, 13.573], [-3.625, 1.541, 14.0], [-3.536, 4.264, 14.014], [-9.321, 4.328, 14.052], [-9.405, 1.422, 14.054], [-11.296, 5.614, 14.335], [-11.153, 2.845, 14.338], [-5.306, 2.968, 14.792], [-5.316, 5.504, 14.809], [-1.244, 1.57, 15.053], [-1.255, 4.217, 15.052], [-7.071, 1.465, 15.255], [-7.13, 4.243, 15.382], [-2.945, 5.663, 15.702], [-8.877, 5.669, 15.785], [-2.989, 2.887, 15.781], [-8.883, 2.859, 15.781], [-10.716, 1.463, 16.143], [-10.688, 4.26, 16.184], [-4.702, 1.46, 16.455], [-4.725, 4.267, 16.5], [-0.643, 5.643, 16.828], [-6.513, 5.686, 17.051], [-0.646, 2.886, 16.822], [-6.506, 2.827, 17.054], [-2.38, 1.471, 17.506], [-8.308, 1.486, 17.564], [-2.402, 4.283, 17.518], [-8.298, 4.253, 17.542], [-10.101, 5.652, 18.036], [-4.136, 5.665, 18.188], [-10.109, 2.869, 18.031], [-4.14, 2.857, 18.177], [-0.073, 1.477, 18.611], [-5.915, 1.469, 18.802], [-0.061, 4.267, 18.626], [-5.915, 4.265, 18.753], [-7.72, 5.633, 19.304], [-1.806, 5.648, 19.276], [-7.707, 2.881, 19.308], [-1.802, 2.885, 19.251], [-9.475, 1.484, 19.82], [-3.551, 1.5, 19.946], [-9.485, 4.252, 19.85], [-3.554, 4.244, 19.908], [-5.316, 5.629, 20.513], [-11.232, 5.663, 20.395], [-5.332, 2.884, 20.502], [-11.239, 2.861, 20.397], [-7.104, 1.451, 21.006], [-1.249, 1.511, 20.965], [-7.125, 4.275, 21.076], [-1.203, 4.249, 21.01], [-2.988, 5.627, 21.657], [-8.9, 5.684, 21.653], [-2.979, 2.907, 21.702], [-8.87, 2.834, 21.633]]}, "structure_relaxed_in_r2scan": {"lattice_angstrom": [[0.0, 5.561, 0.0], [-11.791, 0.0, 0.0], [-3.047, -0.119, 39.689]], "species": ["Be", "Be", "Be", "Be", "Cu", "Cu", "Cu", "Cu", "Be", "Be", "Be", "Be", "Cu", "Cu", "Cu", "Cu", "Be", "Be", "Be", "Be", "Cu", "Cu", "Cu", "P", "P", "Ga", "Ga", "P", "As", "Ga", "Ga", "As", "Ga", "As", "Ga", "P", "P", "Ga", "P", "Ga", "Ga", "Ga", "Ga", "As", "As", "As", "Ga", "P", "Ga", "P", "Ga", "P", "As", "Ga", "As", "Ga", "As", "Ga", "Ga", "P", "Ga", "P", "Ga", "P", "As", "Ga", "As", "Ga", "As", "Ga", "Ga", "P", "Ga", "P", "Ga", "P", "As", "Ga", "As", "Ga", "As", "Ga", "Ga", "P", "Ga", "P", "Ga", "P", "As", "As", "As", "Ga", "Ga", "Ga", "Ga", "P", "Ga", "Ga", "P", "P", "Ga", "As", "As", "Ga", "Ga", "As", "P", "Cu", "Cu", "Cu", "Be", "Be", "Be", "Be", "Cu", "Cu", "Cu", "Cu", "Be", "Be", "Be", "Be", "Cu", "Cu", "Cu", "Cu", "Be", "Be", "Be", "Be", "Cu", "Cu", "Cu", "Cu", "Be", "Be", "Be", "Be", "Cu", "Cu", "Cu", "Cu", "Be", "Be", "Be", "Be", "Cu", "Cu", "Cu", "Cu", "Be", "Be", "Be", "Be", "Cu", "Cu", "Cu", "Cu", "Be", "Be", "Be", "Be", "Cu", "Cu", "Cu", "Cu"], "cartesian_positions_angstrom": [[-1.639, 1.627, -17.49], [-7.576, 4.331, -17.551], [-7.575, 1.645, -17.487], [-1.724, 4.345, -17.433], [-9.318, 0.286, -17.082], [-9.358, 2.962, -17.004], [-3.502, 2.912, -16.974], [-3.443, 0.268, -16.934], [-11.108, 1.54, -16.449], [-5.16, 4.413, -16.423], [-11.029, 4.535, -16.251], [-5.18, 1.547, -16.259], [-1.147, 5.714, -15.75], [-6.992, 5.675, -15.787], [-1.022, 3.038, -15.677], [-6.971, 3.052, -15.67], [-8.835, 4.418, -15.48], [-2.932, 4.328, -15.394], [-2.923, 1.64, -15.265], [-8.785, 1.619, -15.284], [-10.499, 3.031, -14.724], [-4.632, 3.098, -14.617], [-4.577, 5.648, -14.445], [-6.274, 1.615, -13.941], [-1.383, 1.626, -13.886], [-11.466, 5.294, -13.84], [-7.96, 5.421, -13.572], [-9.802, 1.326, -13.371], [-3.928, 4.24, -12.233], [-1.959, 2.757, -11.852], [-5.85, 2.759, -11.807], [0.002, 4.176, -11.701], [-9.838, 2.751, -11.536], [-7.836, 4.126, -11.599], [-3.924, 5.551, -10.03], [-2.0, 1.394, -9.888], [-5.852, 1.377, -9.866], [-0.014, 5.654, -9.796], [-9.822, 1.383, -9.652], [-7.84, 5.655, -9.736], [-1.992, 2.714, -7.894], [-5.856, 2.721, -7.883], [-9.829, 2.77, -7.763], [-3.923, 4.186, -7.962], [-0.029, 4.169, -7.855], [-7.83, 4.161, -7.819], [-7.841, 0.057, -5.88], [-9.828, 1.376, -5.858], [-3.926, 0.029, -5.935], [-5.876, 1.393, -5.905], [-0.019, 0.048, -5.894], [-1.978, 1.394, -5.908], [-7.861, 4.171, -3.931], [-9.826, 2.732, -3.931], [-3.93, 4.171, -3.931], [-5.896, 2.732, -3.931], [0.0, 4.171, -3.931], [-1.965, 2.732, -3.931], [-7.861, 0.049, -1.965], [-9.826, 1.39, -1.965], [-3.93, 0.049, -1.965], [-5.896, 1.39, -1.965], [0.0, 0.049, -1.965], [-1.965, 1.39, -1.965], [-7.861, 4.171, 0.0], [-9.826, 2.732, 0.0], [-3.93, 4.171, 0.0], [-5.896, 2.732, 0.0], [0.0, 4.171, 0.0], [-1.965, 2.732, 0.0], [-7.861, 0.049, 1.965], [-9.826, 1.39, 1.965], [-3.93, 0.049, 1.965], [-5.896, 1.39, 1.965], [0.0, 0.049, 1.965], [-1.965, 1.39, 1.965], [-7.861, 4.171, 3.931], [-9.826, 2.732, 3.931], [-3.93, 4.171, 3.931], [-5.896, 2.732, 3.931], [0.0, 4.171, 3.931], [-1.965, 2.732, 3.931], [-7.884, 0.045, 5.892], [-9.839, 1.394, 5.914], [-3.915, 0.039, 5.911], [-5.899, 1.369, 5.855], [-0.002, 0.035, 5.932], [-1.959, 1.39, 5.899], [-7.889, 4.156, 7.851], [-3.915, 4.165, 7.886], [-0.013, 4.172, 7.94], [-5.888, 2.749, 7.765], [-9.874, 2.72, 7.903], [-1.951, 2.709, 7.884], [-7.901, 5.73, 9.717], [-5.875, 1.384, 9.673], [-3.862, 5.617, 9.866], [-0.018, 5.513, 10.006], [-9.908, 1.398, 9.911], [-1.915, 1.369, 9.843], [-5.905, 2.959, 11.41], [-8.032, 4.251, 11.646], [-3.823, 4.162, 11.843], [-9.869, 2.542, 12.028], [-2.074, 2.382, 12.018], [-0.197, 4.178, 12.23], [-5.729, 1.403, 13.182], [-1.891, 5.793, 13.366], [-7.582, 5.63, 13.506], [-7.615, 2.816, 13.558], [-3.626, 1.555, 14.045], [-3.561, 4.276, 14.077], [-9.31, 4.347, 14.127], [-9.399, 1.412, 14.076], [-11.313, 5.616, 14.359], [-11.155, 2.865, 14.377], [-5.331, 2.985, 14.78], [-5.353, 5.491, 14.802], [-1.262, 1.567, 15.066], [-1.3, 4.233, 15.086], [-7.102, 1.479, 15.256], [-7.177, 4.238, 15.363], [-2.972, 5.68, 15.732], [-8.866, 5.695, 15.802], [-3.004, 2.882, 15.79], [-8.899, 2.843, 15.788], [-10.712, 1.459, 16.175], [-10.667, 4.273, 16.208], [-4.726, 1.474, 16.422], [-4.724, 4.268, 16.48], [-0.631, 5.647, 16.808], [-6.517, 5.693, 17.028], [-0.646, 2.898, 16.797], [-6.506, 2.827, 17.038], [-2.354, 1.477, 17.512], [-8.312, 1.495, 17.568], [-2.389, 4.286, 17.51], [-8.291, 4.258, 17.527], [-10.097, 5.649, 18.04], [-4.127, 5.668, 18.139], [-10.102, 2.881, 18.036], [-4.139, 2.865, 18.135], [-0.075, 1.489, 18.571], [-5.912, 1.461, 18.789], [-0.056, 4.262, 18.609], [-5.912, 4.278, 18.722], [-7.706, 5.635, 19.266], [-1.79, 5.651, 19.26], [-7.689, 2.889, 19.284], [-1.802, 2.891, 19.218], [-9.456, 1.495, 19.779], [-3.539, 1.501, 19.912], [-9.472, 4.258, 19.843], [-3.537, 4.258, 19.864], [-5.303, 5.629, 20.477], [-11.225, 5.679, 20.373], [-5.327, 2.89, 20.459], [-11.23, 2.848, 20.379], [-7.094, 1.447, 20.959], [-1.262, 1.525, 20.925], [-7.128, 4.289, 21.047], [-1.196, 4.252, 20.97], [-2.977, 5.61, 21.614], [-8.893, 5.702, 21.602], [-2.978, 2.942, 21.674], [-8.857, 2.831, 21.603]]}}], "notes_on_the_results": {"notes": ["the search could add or remove atoms at the chemical potentials given, as if from a reservoir, and the interface energy includes what that gained; had the two crystals been their only source, with pure elements left over or the alloy's proportions shifted, the same cells would give 1.47 J/m², or less if those elements reacted in turn"]}, "run_times": ["structure search with the learned potential PET-MAD, 8 runs (111 to 236 atoms): 461 to 1,336 s each on 16 vCPUs (AMD EPYC, Intel Xeon).", "r²SCAN relaxation in our DFT code, 4 runs (112 to 230 atoms): 63 to 283 s each on 16 vCPUs (AMD EPYC, Intel Xeon).", "r²SCAN single point in our DFT code (120 atoms): 593 s on 16 vCPUs (AMD EPYC).", "r²SCAN single point in our DFT code (230 atoms): 684 s on 60 vCPUs (Intel Xeon).", "r²SCAN single point in our DFT code, 2 runs (112 to 166 atoms): 124 to 215 s each on 16 vCPUs (AMD EPYC)."]}